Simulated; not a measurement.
{"formula": "C4H12N14O2", "space_group": "P2_1/c", "property": "electric field gradients and quadrupole couplings", "method": {"name": "r²SCAN+rVV10", "program": "dft", "known_error": "In our tests on 74 crystals, 83 quadrupole couplings of various elements lay typically 10% from the measured ones, and within 25% four times in five, though small ones can be far off."}, "notes": ["The gradients are for atoms at rest. Vzz is the tensor's principal value of largest size. A coupling is the size of eQVzz/h, for the isotope's tabulated quadrupole moment Q (Stone, IAEA, INDC(NDS)-0833, 2021). A site's number counts its element's sites in the structure's order.", "Our tests had no ²H, and no ¹⁴N in a molecule. Where water or a CH₃, NH₃ or NH₄ group turns, a measured coupling is an average, and can be far smaller.", "The remaining notes are on the crystal's structure and ground state.", "In a crystal of molecules, the gap in r²SCAN+rVV10 was typically 35 to 45% narrower than by G₀W₀ in our tests."], "structure": {"cell": {"a": 3.471, "b": 17.162, "c": 9.432, "beta": 98.91}, "sites": [["C", "4e", 0.0154, 0.0234, 0.4385], ["C", "4e", 0.4707, 0.168, 0.9203], ["H", "4e", 0.2226, 0.1709, 0.7112], ["H", "4e", 0.2334, 0.2599, 0.803], ["H", "4e", 0.2941, 0.6837, 0.3726], ["H", "4e", 0.2824, 0.5695, 0.4928], ["H", "4e", 0.4755, 0.7312, 0.963], ["H", "4e", 0.4402, 0.0593, 0.8326], ["O", "4e", 0.3802, 0.1306, 0.5514], ["N", "4e", 0.0288, 0.5679, 0.2747], ["N", "4e", 0.1619, 0.121, 0.3085], ["N", "4e", 0.1235, 0.5077, 0.1988], ["N", "4e", 0.194, 0.0939, 0.4433], ["N", "4e", 0.262, 0.2011, 0.8055], ["N", "4e", 0.3985, 0.7113, 0.4649], ["N", "4e", 0.4531, 0.5923, 0.5798]], "relaxed_in": "r²SCAN+rVV10", "starting_structure": "a measured one from the Crystallography Open Database"}, "values": {"sites": {"C1": {"Vzz_1e21_V_per_m2": 1.45, "asymmetry": 0.25}, "C2": {"Vzz_1e21_V_per_m2": 2.89, "asymmetry": 0.06}, "H1": {"Vzz_1e21_V_per_m2": 3.06, "asymmetry": 0.2, "isotope": "2H", "quadrupole_coupling_size_MHz": 0.211, "highest_NQR_line_MHz": 0.169}, "H2": {"Vzz_1e21_V_per_m2": 3.3, "asymmetry": 0.2, "isotope": "2H", "quadrupole_coupling_size_MHz": 0.228, "highest_NQR_line_MHz": 0.182}, "H3": {"Vzz_1e21_V_per_m2": 3.69, "asymmetry": 0.18, "isotope": "2H", "quadrupole_coupling_size_MHz": 0.255, "highest_NQR_line_MHz": 0.203}, "H4": {"Vzz_1e21_V_per_m2": 3.36, "asymmetry": 0.19, "isotope": "2H", "quadrupole_coupling_size_MHz": 0.232, "highest_NQR_line_MHz": 0.185}, "H5": {"Vzz_1e21_V_per_m2": 2.91, "asymmetry": 0.24, "isotope": "2H", "quadrupole_coupling_size_MHz": 0.201, "highest_NQR_line_MHz": 0.163}, "H6": {"Vzz_1e21_V_per_m2": 2.98, "asymmetry": 0.22, "isotope": "2H", "quadrupole_coupling_size_MHz": 0.206, "highest_NQR_line_MHz": 0.166}, "O": {"Vzz_1e21_V_per_m2": 26.1, "asymmetry": 0.25, "isotope": "17O", "quadrupole_coupling_size_MHz": 16.2, "highest_NQR_line_MHz": 4.79}, "N1": {"Vzz_1e21_V_per_m2": -8.08, "asymmetry": 0.7, "Vzz_axis": "at 56° to its shortest bond (to N)", "isotope": "14N", "quadrupole_coupling_size_MHz": 3.99, "highest_NQR_line_MHz": 3.69}, "N2": {"Vzz_1e21_V_per_m2": 7.9, "asymmetry": 0.73, "Vzz_axis": "at 45° to its shortest bond (to N)", "isotope": "14N", "quadrupole_coupling_size_MHz": 3.9, "highest_NQR_line_MHz": 3.64}, "N3": {"Vzz_1e21_V_per_m2": -8.27, "asymmetry": 0.52, "Vzz_axis": "at 63° to its shortest bond (to N)", "isotope": "14N", "quadrupole_coupling_size_MHz": 4.09, "highest_NQR_line_MHz": 3.59}, "N4": {"Vzz_1e21_V_per_m2": -5.08, "asymmetry": 0.58, "Vzz_axis": "at 89° to its shortest bond (to O)", "isotope": "14N", "quadrupole_coupling_size_MHz": 2.51, "highest_NQR_line_MHz": 2.25}, "N5": {"Vzz_1e21_V_per_m2": -7.99, "asymmetry": 0.39, "Vzz_axis": "at 84° to the line to its nearest atom, an H", "isotope": "14N", "quadrupole_coupling_size_MHz": 3.95, "highest_NQR_line_MHz": 3.34}, "N6": {"Vzz_1e21_V_per_m2": -8.35, "asymmetry": 0.36, "Vzz_axis": "at 86° to the line to its nearest atom, an H", "isotope": "14N", "quadrupole_coupling_size_MHz": 4.13, "highest_NQR_line_MHz": 3.46}, "N7": {"Vzz_1e21_V_per_m2": -7.77, "asymmetry": 0.4, "Vzz_axis": "at 89° to the line to its nearest atom, an H", "isotope": "14N", "quadrupole_coupling_size_MHz": 3.84, "highest_NQR_line_MHz": 3.27}}}, "ground_state": {"method": "r²SCAN+rVV10", "program": "dft", "energy_above_hull_meV_per_atom": 236, "magnetic_order": "none"}, "notes_on_the_results": {"notes": ["By Löwdin's projections, N1's p orbital along the axis of Vzz holds 1.47 electrons, and the two across it 1.08 each on average; N3's p orbital along the axis of Vzz holds 1.52 electrons, and the two across it 1.12 each on average; N6's p orbital along the axis of Vzz holds 1.69 electrons, and the two across it 1.29 each on average. These counts move charge from anions to cations, so they compare only between sites with like neighbours, and to about 0.03 electron. In our tests such counts followed large changes of a gradient, but not always those of about 10%.", "The remaining notes are on the crystal's structure and ground state.", "Its volume ends 5% smaller than in the measured structure from which it began. The calculation leaves out thermal and zero-point expansion."]}, "run_times": {"this_property": ["r²SCAN+rVV10 single point with electric field gradients (64 atoms, 88 k-points): 17 s on 16 vCPUs (AMD EPYC).", "r²SCAN+rVV10 single point (64 atoms, 88 k-points): 28 s on 16 vCPUs (AMD EPYC).", "Together these used 12 vCPU-minutes."]}}